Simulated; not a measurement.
{"formula": "Rb3Ca2NpS6", "space_group": "C2/m", "property": "relaxed structure and formation energy", "method": {"name": "r²SCAN+rVV10", "program": "dft", "known_error": "On compounds of Pa to Cm in our tests, with or without rVV10, it missed over 50 measured formation enthalpies by 0.07 to 0.08 eV per atom and 147 volumes by 2.2% on average."}, "notes": ["A learned potential took the relaxation's first steps, and DFT finished it. No distortion of lower symmetry was looked for, except any that an order of spins or orbitals brings, so the crystal may be unstable against one.", "The values with spin–orbit coupling rest on a further run, with no atom moved and the spins started along c. All the others leave it out. With Pa to Cm we haven't tested the coupling's effect on the formation energy against measurement, and it can differ much between functionals and between programs.", "The hull is built from a list of measured and predicted phases of these elements, in the same method. Most of those were relaxed by a learned potential and then loosely by DFT, which in a few left the potential's cell as it was.", "In our tests the cohesive energies of Th to Cm missed by up to 1 eV per atom.", "A label such as Rb1 counts that element's sites, in the structure's order.", "The formation energy is relative to bcc Rb, fcc Ca, α-Np and orthorhombic S₈.", "Our list of phases has no other structure of this formula, so none was compared.", "A partly filled 5f shell has several states in r²SCAN, and a calculation can end in one that is up to 0.1 eV per atom above the lowest, with another gap and another ranking of the magnetic orders.", "The moments on neptunium are the spins alone, without the orbital moment, which opposes the spin and is usually as large or larger. The real moments on neptunium, and their order, may be quite different, or they may vanish.", "Neptunium has no stable isotope, so this crystal is radioactive.", "r²SCAN+rVV10 can choose the wrong magnetic order, or give one to a crystal that really has none."], "caution": "Some of these results are doubtful; see the notes after them.", "values": {"formation_energy_eV_per_atom": -1.865, "energy_above_hull_meV_per_atom": 18, "cohesive_energy_eV_per_atom": 4.39, "band_gap_eV": 0.83, "gap_is_direct": false, "least_direct_gap_eV": 0.94, "density_g_per_cm3": 3.87, "volume_Å3_per_atom": 27.38, "magnetic_order": "ferromagnetic", "kind_of_order_is_decided_in_this_method": false, "net_moment_μB_per_formula_unit": 2.0, "formation_energy_with_spin_orbit_eV_per_atom": -1.872, "band_gap_with_spin_orbit_eV": 0.78, "dimensions_of_bonding": 3, "is_polar": false, "nearest_neighbours_Å": {"Np–S": 2.64, "Ca–S": 2.84, "Rb–S": 3.26}, "neighbours": {"Rb1": "6 S (4 at 3.26 and 2 at 3.41 Å) [RbS₆ octahedron, angles 71 to 109°]", "Rb2": "6 S (2 at 3.27, 2 at 3.30 and 2 at 3.37 Å) [RbS₆ octahedron, angles 71 to 106°]", "Ca": "6 S (2 at 2.84, 2 at 2.85 and 2 at 2.86 Å) [CaS₆ octahedron, angles 80 to 96°]", "Np": "6 S (4 at 2.64 and 2 at 2.65 Å) [NpS₆ octahedron]", "S1": "1 Np at 2.65 Å, 2 Ca at 2.85 Å and 3 Rb (2 at 3.30 and 1 at 3.41 Å)", "S2": "1 Np at 2.64 Å, 2 Ca at 2.84 and 2.86 Å and 3 Rb (1 at 3.26, 1 at 3.27 and 1 at 3.37 Å)"}, "shortest_distances_of_other_pairs_Å": {"Rb–Rb": 3.99}, "lowest_mixture_of_other_formulas": [{"formula": "Rb2CaNpS4", "space_group": "P2/m", "share_of_atoms": 0.667, "formation_energy_eV_per_atom": -1.927, "structure_is_from": "Alexandria"}, {"formula": "CaS", "space_group": "Fm-3m", "share_of_atoms": 0.167, "formation_energy_eV_per_atom": -2.485, "structure_is_from": "the Materials Project"}, {"formula": "Rb2S2", "space_group": "P-62m", "share_of_atoms": 0.167, "formation_energy_eV_per_atom": -1.103, "structure_is_from": "the Materials Project"}], "energy_above_that_mixture_meV_per_atom": 18}, "structure": {"cell": {"a": 7.109, "b": 12.22, "c": 7.913, "beta": 107.11}, "sites": [["Rb", "2a", 0, 0, 0], ["Rb", "4g", 0, 0.3264, 0], ["Ca", "4h", 0, 0.166, 0.5], ["Np", "2d", 0, 0.5, 0.5], ["S", "4i", 0.254, 0, 0.695], ["S", "8j", 0.2208, 0.3449, 0.693]], "relaxed_in": "r²SCAN+rVV10", "before_relaxation": {"source": "a calculated one from the Alexandria database", "space_group": "C2/m", "cell": {"a": 7.162, "b": 12.399, "c": 7.998, "beta": 107.35}, "sites": [["Rb", "2a", 0, 0, 0], ["Rb", "4g", 0, 0.3278, 0], ["Ca", "4h", 0, 0.1663, 0.5], ["Np", "2d", 0, 0.5, 0.5], ["S", "4i", 0.2563, 0, 0.6927], ["S", "8j", 0.2183, 0.3454, 0.6912]]}}, "notes_on_the_results": {"notes": ["Another state ties with parallel spins, which are shown by convention.", "Through its 6 S, Ca shares edges with 3 Ca and 3 Np. Through its 6 S, Np shares edges with 6 Ca. That count leaves out Rb.", "The relaxed crystal is itself among the listed phases, one from Alexandria.", "The magnetic order is undecided, since the lowest states are too close to rank with confidence.", "The magnetic order is in doubt, since the runs that ranked the orders may have filled the orbitals differently.", "The band gap is indirect, from a point near k = (0.56, 0.01, −0.4) to the zone-boundary point k = (0, 1, 0). Both edges of the gap belong to the majority spin. The least direct gap within one spin lies at a point near k = (0.17, 1, −0.43). r²SCAN puts the filled 5f levels of neptunium too high and the empty ones too low, so the real gap may be much wider than r²SCAN's. Here k is in the reciprocal axes of the conventional cell."]}, "run_times": {"relaxation_and_ground_state": ["The learned potential PET-OMat, first guess at the structure, which DFT may not use (12 atoms): 8 s on 4 vCPUs (Intel Xeon).", "r²SCAN+rVV10 single point, 2 runs (12 atoms): 50 s (63 k-points, light settings) and 2.4 min (30 k-points, spin-polarised) on 4 vCPUs (Intel Xeon).", "r²SCAN+rVV10 single point, 10 runs (spin-polarised): from 28 s (24 atoms, 32 k-points, light settings) to 1.9 min (24 atoms, 72 k-points) on 16 vCPUs, summing to 8.3 min.", "r²SCAN+rVV10 single point, 2 runs (24 atoms, 72 k-points, spin-polarised): 10 to 19 min each on 32 vCPUs (Intel Xeon).", "r²SCAN+rVV10 relaxation, 2 runs (spin-polarised): 82 s (12 atoms, 63 k-points, 6 steps) and 2.4 min (24 atoms, 32 k-points, 2 steps) on 16 vCPUs (AMD EPYC).", "r²SCAN+rVV10 relaxation, 2 runs (24 atoms, spin-polarised): 8.7 min (32 k-points, 2 steps) and 12 min (72 k-points, 5 steps) on 32 vCPUs.", "r²SCAN+rVV10 single point with band energies, 3 runs (12 atoms, spin-polarised): from 43 s (36 k-points, bands at 18 k-points) to 58 s (135 k-points, bands at 69 k-points) on 16 vCPUs, summing to 2.5 min.", "r²SCAN+rVV10+SOC single point with band energies (12 atoms, 36 k-points, bands at 18 k-points): 2.4 min on 16 vCPUs (Intel Xeon).", "Together these used 31 vCPU-hours."]}}